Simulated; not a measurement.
{"formula": "In2GeSe4", "space_group": "C2/m", "property": "Seebeck coefficient against doping and temperature", "of": {"carriers": "holes"}, "method": {"name": "Boltzmann equation at a constant relaxation time, on HSE06's bands with spin–orbit coupling, as our own script fitted them to its levels and r²SCAN's", "program": "The DFT code and BoltzTraP2 26.3.1", "known_error": "In our tests on 16 doped crystals with gaps under 1 eV in r²SCAN, it missed 66 measured coefficients by 20 μV/K in the median, and nine in ten by under 70."}, "notes": ["BoltzTraP2 interpolated the bands from 592 k-points that symmetry leaves distinct, and misses further points near the edges by about 1 meV.", "The undoped values hang on the gap, and the coefficient above all on the assumption that electrons and holes have the same relaxation time. At 300 K they hold only for a perfect crystal, since a real one's defects can outnumber so few carriers. At 300 K the coefficient can be tens of μV/K off, since the sums count no state over 18 kT from the Fermi level.", "Each mass is that of one parabolic band with as many holes and the same conductivity or Seebeck coefficient. Those are of the holes alone, and count the undoped crystal's own among them.", "The values without an axis are for grains of all orientations side by side. In so low a symmetry the axes are the conductivity's principal ones, which are found anew at each doping and temperature.", "While one sign of carrier conducts, the coefficient depends on how the relaxation time changes with energy, and not on its length. The second set of values has scattering in proportion to the density of states, which in doped crystals missed measurements by more, nearly always falling short, and sometimes had the wrong sign.", "The highest power factor is sought among the dopings of 10¹⁷ to 10²¹ per cm³ that give the coefficient the carriers' own sign, and leave the Fermi level within 0.5 eV of the gap.", "Doping only moves the Fermi level in the static crystal's bands, which is crude at 10²¹ per cm³. Phonon drag and polarons are left out, and whether the crystal can be so doped or so heated isn't calculated."], "caution": "The crystal's structure or ground state is in some doubt; see the notes after the results.", "values": {"net_doping_per_cm3": [1e+18, 1e+19, 1e+20, 1e+21], "seebeck_coefficient_microvolt_per_K": {"300 K": [488, 292, 123, 42], "600 K": [488, 391, 206, 78], "900 K": [20, 337, 261, 105]}, "seebeck_coefficient_with_scattering_by_density_of_states_microvolt_per_K": {"300 K": [431, 238, 76, 8], "600 K": [378, 323, 140, 32], "900 K": [-87, 229, 189, 56]}, "seebeck_coefficient_by_axis_microvolt_per_K": {"best conducting": {"300 K": [488, 293, 123, 46], "600 K": [490, 389, 203, 84], "900 K": [46, 341, 255, 111]}, "second": {"300 K": [484, 289, 121, 36], "600 K": [516, 390, 206, 69], "900 K": [103, 367, 265, 96]}, "third": {"300 K": [506, 310, 134, 51], "600 K": [328, 406, 221, 88], "900 K": [-260, 177, 274, 114]}}, "conductivity_over_relaxation_time_1e18_per_ohm_m_s": {"300 K": [0.087, 0.86, 8.1, 58], "600 K": [0.088, 0.77, 7.3, 56], "900 K": [0.5, 0.83, 6.6, 53]}, "conductivity_over_relaxation_time_by_axis_1e18_per_ohm_m_s": {"best conducting": {"300 K": [0.12, 1.2, 12, 79], "600 K": [0.12, 1.1, 10, 79], "900 K": [0.68, 1.1, 9.1, 76]}, "second": {"300 K": [0.12, 1.2, 11, 79], "600 K": [0.12, 1.0, 9.9, 75], "900 K": [0.6, 1.1, 9.0, 70]}, "third": {"300 K": [0.016, 0.16, 1.7, 15], "600 K": [0.022, 0.17, 1.6, 15], "900 K": [0.24, 0.24, 1.6, 14]}}, "undoped_seebeck_coefficient_microvolt_per_K": {"300 K": -159, "600 K": -65, "900 K": -47}, "undoped_seebeck_coefficient_with_scattering_by_density_of_states_microvolt_per_K": {"300 K": -503, "600 K": -197, "900 K": -137}, "undoped_seebeck_coefficient_by_axis_microvolt_per_K": {"best conducting": {"300 K": -201, "600 K": -48, "900 K": -19}, "second": {"300 K": 151, "600 K": 59, "900 K": 36}, "third": {"300 K": -728, "600 K": -404, "900 K": -305}}, "undoped_conductivity_over_relaxation_time_1e18_per_ohm_m_s": {"300 K": 6.7e-05, "600 K": 0.045, "900 K": 0.51}, "undoped_conductivity_over_relaxation_time_by_axis_1e18_per_ohm_m_s": {"best conducting": {"300 K": 0.0001, "600 K": 0.063, "900 K": 0.68}, "second": {"300 K": 7e-05, "600 K": 0.051, "900 K": 0.59}, "third": {"300 K": 3.1e-05, "600 K": 0.022, "900 K": 0.26}}, "undoped_carriers_of_each_sign_per_cm3": {"300 K": 330000000000000.0, "600 K": 2.6e+17, "900 K": 3.3e+18}, "fermi_level_below_the_valence_band_top_eV": {"300 K": [-0.08, -0.02, 0.07, 0.28], "600 K": [-0.22, -0.1, 0.03, 0.27], "900 K": [-0.29, -0.21, -0.02, 0.25]}, "conductivity_mass_in_electron_masses": {"300 K": [0.32, 0.33, 0.35, 0.49], "600 K": [0.37, 0.37, 0.39, 0.5], "900 K": [0.41, 0.42, 0.43, 0.53]}, "seebeck_mass_in_electron_masses": {"300 K": [0.95, 0.96, 1.0, 1.4], "600 K": [1.0, 1.1, 1.1, 1.3], "900 K": [1.1, 1.1, 1.2, 1.3]}, "highest_power_factor_over_relaxation_time_1e10_W_per_m_K2_s": {"300 K": 12, "600 K": 37, "900 K": 63}, "doping_at_that_power_factor_per_cm3": {"300 K": 9e+19, "600 K": 4e+20, "900 K": 5e+20}, "seebeck_coefficient_at_that_power_factor_microvolt_per_K": {"300 K": 127, "600 K": 119, "900 K": 144}, "gap_of_these_bands_eV": 0.56}, "structure": {"cell": {"a": 14.169, "b": 3.993, "c": 6.787, "beta": 114.85}, "sites": [["In", "4i", 0.27, 0, 0.2872], ["Ge", "2a", 0, 0, 0], ["Se", "4i", 0.1206, 0, 0.4467], ["Se", "4i", 0.3637, 0, 0.0131]], "relaxed_in": "r²SCAN+rVV10", "starting_structure": "a calculated one from the Alexandria database"}, "ground_state": {"method": "r²SCAN+rVV10", "program": "dft", "energy_above_hull_meV_per_atom": 64, "magnetic_order": "none"}, "notes_on_the_results": {"notes": ["The bands are r²SCAN's, corrected by a fit to HSE06's own levels at 43 k-points. Near the edges the fit misses a point that is left out of it by about 4 meV, on average.", "The bands have a gap of 0.56 eV, against a gap of 0.29 eV in r²SCAN with spin–orbit coupling.", "Within 0.3 eV of their top, the valence bands have maxima at a point near k = (0, 0.23, 0.5) (2 valleys) and at the zone-boundary point k = (1, 0, −0.5) (one valley). Here k is in the reciprocal axes of the conventional cell. Valleys with a barrier of under 15 meV between them count as one.", "The undoped crystal's own electrons and holes change the coefficient by 10 μV/K or more up to 10¹⁸ per cm³ at 600 K and up to 10¹⁹ at 900 K, and the second set's often at heavier doping and lower temperature too. Those values hang on the gap, and on giving electrons and holes the same relaxation time.", "The remaining notes are on the crystal's structure and ground state.", "In r²SCAN+rVV10, a gap as narrow as this crystal's is often half the real one, or less."]}, "run_times": {"this_property": ["r²SCAN single point, 2 runs (7 atoms): 5 s (60 k-points) and 7 s (240 k-points) on 4 vCPUs (AMD EPYC).", "r²SCAN single point with band energies, 4 runs (7 atoms, 135 k-points): from 10 s (bands at 79 k-points) to 28 s (bands at 204 k-points) on 4 vCPUs, summing to 66 s.", "r²SCAN+SOC single point with band energies, 8 runs (7 atoms, 120 k-points): from 10 s (bands at 13 k-points) to 26 s (bands at 130 k-points) on 16 vCPUs (AMD EPYC), summing to 2.5 min.", "Gaussian-process model of a hybrid's correction to the bands, 3 runs: 1 s each on 4 vCPUs (Intel Xeon), summing to 3 s.", "HSE06+SOC single point with band energies, 2 runs (7 atoms, 36 k-points, light settings): 71 s (bands at 12 k-points) and 81 s (bands at 18 k-points) on 16 vCPUs (AMD EPYC).", "BoltzTraP2, band interpolation and Boltzmann transport (7 atoms, 4 bands, 592 irreducible k-points): 5 s on 4 vCPUs (Intel Xeon).", "BoltzTraP2, band interpolation and search for valleys (7 atoms, 4 bands, 592 irreducible k-points): 4 s on 4 vCPUs (Intel Xeon).", "Together these used 87 vCPU-minutes."]}}